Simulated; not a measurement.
{"formula": "C10H7CuN7O", "space_group": "P-1", "property": "magnetic ground state among collinear orders", "method": {"name": "r²SCAN+rVV10", "program": "dft", "known_error": "On insulators without a U in our tests, it told rightly whether a magnet has a net moment or is an antiferromagnet in 124 of 135, missed measured ordered moments by 0.4 μB on average, and gave an order to 9 of 22 that really have none. Its competing phases and elements may have used any of our builds. Put on one zero, their energies agreed within 0.13 meV per atom in nine of ten, but about one magnetic run in fifty ended in another state."}, "notes": ["The moments are spins alone, and a site's is that within a sphere whose radius is about 0.4 of its atom's shortest bond.", "A label such as N2 counts that element's sites, in the structure's order.", "Without a U, the gap in r²SCAN+rVV10 of a compound with moments on an open d shell can be several times too narrow."], "caution": "Some of these results are doubtful; see the notes after them.", "structure": {"cell": {"a": 7.018, "b": 7.302, "c": 11.305, "alpha": 80.91, "beta": 92.61, "gamma": 74.01}, "sites": [["Cu", "2i", 0.2305, 0.3959, 0.2305], ["C", "2i", 0.0579, 0.714, 0.5912], ["C", "2i", 0.0697, 0.2868, 0.9518], ["C", "2i", 0.2511, 0.646, 0.4386], ["C", "2i", 0.2028, 0.9816, 0.7542], ["C", "2i", 0.2072, 0.1534, 0.6833], ["C", "2i", 0.2727, -0.004, 0.0557], ["C", "2i", 0.3705, 0.8235, 0.7686], ["C", "2i", 0.3789, 0.6278, 0.8352], ["C", "2i", 0.3778, 0.1625, 0.6283], ["C", "2i", 0.4576, -0.0013, 0.3494], ["O", "2i", 0.4197, 0.466, 0.1177], ["N", "2i", 0.0167, 0.5925, 0.128], ["N", "2i", 0.0565, 0.3018, 0.3388], ["N", "2i", 0.1562, 0.1698, 0.0482], ["N", "2i", 0.1862, 0.7484, 0.5199], ["N", "2i", 0.3188, 0.5655, 0.3619], ["N", "2i", 0.3795, 0.8384, 0.0762], ["N", "2i", 0.4617, 0.1637, 0.2804], ["H", "2i", 0.0717, 0.9681, 0.7979], ["H", "2i", 0.0794, 0.2798, 0.6733], ["H", "2i", 0.2811, 0.6368, 0.9078], ["H", "2i", 0.3184, 0.9989, 0.3869], ["H", "2i", 0.3316, 0.5436, 0.7734], ["H", "2i", 0.4014, 0.6107, 0.1023], ["H", "2i", 0.3864, 0.2926, 0.5708]], "relaxed_in": "r²SCAN+rVV10", "starting_structure": "a measured one from the Crystallography Open Database"}, "values": {"magnetic_order": "antiferromagnetic", "kind_of_order_is_decided_in_this_method": false, "net_moment_μB_per_formula_unit": 0.0, "site_moments_μB": {"Cu": [0.7, -0.7], "O": [0.04, -0.04], "N2": [0.03, -0.03], "N7": [0.06, -0.06]}, "list_of_orders": [{"order": "spins opposed in all of the Cu–Cu pairs at 5.76 Å, all at 6.80 Å, none at 7.21 Å and none at 7.30 Å", "energy_meV_per_magnetic_atom": -0.3}, {"order": "spins opposed in all of the Cu–Cu pairs at 5.76 Å, all at 6.80 Å, none at 7.21 Å and all at 7.30 Å", "energy_meV_per_magnetic_atom": -0.3}, {"order": "spins opposed in none of the Cu–Cu pairs at 5.76 Å, all at 6.80 Å, none at 7.21 Å and none at 7.30 Å", "energy_meV_per_magnetic_atom": -0.3}, {"order": "spins opposed in none of the Cu–Cu pairs at 5.76 Å, all at 6.80 Å, none at 7.21 Å and all at 7.30 Å", "energy_meV_per_magnetic_atom": -0.3}, {"order": "the ground state's order (spins opposed in all of the Cu–Cu pairs at 5.76 Å, all at 6.80 Å, all at 7.21 Å and none at 7.30 Å)", "energy_meV_per_magnetic_atom": -0.3}, {"order": "parallel spins", "energy_meV_per_magnetic_atom": 0}]}, "ground_state": {"method": "r²SCAN+rVV10", "program": "dft", "energy_above_hull_meV_per_atom": 313}, "notes_on_the_results": {"notes": ["By their coarse meshes of k-points, the list's energies can be several meV off.", "The lowest orders that were compared lie within 1 meV per magnetic atom of each other, so in this method the crystal would order only below about 10 K, if at all, unless other pairs of spins couple more strongly.", "Its volume ends 8% smaller than in the measured structure from which it began. The calculation leaves out thermal and zero-point expansion.", "The magnetic order is undecided, since the lowest states are too close to rank with confidence. One of them has a net moment of 1.0 μB per formula unit, and the values are for another. Spins are opposed in all of the Cu–Cu pairs at 5.76 Å and in all at 6.80 Å. The spins form alternating (001) layers, 5.1 to 6.0 Å apart.", "This is the lowest state found from 17 collinear starts. The list's distances and energies, per Cu, are from rougher runs with fewer k-points, on the structure relaxed from parallel spins. With the full k-points, and relaxed only where that promised a gain, this state lies 0.3 meV per Cu below parallel spins. Relaxing this order promised next to no gain, so its structure is the one to which the parallel start relaxed. The gap depends on the order: in r²SCAN+rVV10 and on the same k-points, another state, with a net moment of 1.0 μB per formula unit, has a gap that is 0.10 eV narrower. The list leaves out further states, from −0.3 up."]}}